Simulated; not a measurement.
{"formula": "MnAlSi", "space_group": "P4/nmm", "property": "relaxed structure and formation energy", "method": {"name": "r²SCAN", "program": "dft", "known_error": "On magnetic metals in our tests, it missed measured formation enthalpies by 0.08 eV per atom and volumes by 2% on average. Its competing phases and elements may have used any of our builds. Put on one zero, their energies agreed within 0.13 meV per atom in nine of ten, but about one magnetic run in fifty ended in another state."}, "notes": ["A learned potential took the relaxation's first steps, and DFT finished it. No distortion of lower symmetry was looked for, except any that an order of spins or orbitals brings, so the crystal may be unstable against one.", "The hull is built from a list of measured and predicted phases of these elements, in the same method. Most of those were relaxed by a learned potential and then loosely by DFT, which in a few left the potential's cell as it was.", "In our tests the cohesive energies of 22 transition metals missed by 0.4 eV per atom on average, and a compound carries its elements' errors in proportion.", "The states at the Fermi level are averaged over about 0.1 eV.", "The formation energy is relative to antiferromagnetic δ-Mn (lower in r²SCAN than its usual form), fcc Al and diamond Si.", "r²SCAN can give a metal moments that are too large, or that the real one lacks, and can choose the wrong order."], "values": {"formation_energy_eV_per_atom": -0.279, "energy_above_hull_meV_per_atom": 40, "cohesive_energy_eV_per_atom": 4.11, "band_gap_eV": 0.0, "states_at_fermi_level_per_eV_per_atom": 0.3, "unenhanced_sommerfeld_coefficient_mJ_per_K2_per_mol_of_atoms": 0.7, "density_g_per_cm3": 4.37, "volume_Å3_per_atom": 13.93, "magnetic_order": "ferromagnetic", "kind_of_order_is_decided_in_this_method": true, "net_moment_μB_per_formula_unit": 2.13, "dimensions_of_bonding": 3, "is_polar": false, "nearest_neighbours_Å": {"Mn–Si": 2.45, "Al–Si": 2.47}, "neighbours": {"Mn": "4 Si at 2.45 Å, 4 Al at 2.62 Å and 4 Mn at 2.67 Å [cuboctahedron]", "Al": "5 Si (1 at 2.47 and 4 at 2.69 Å) and 4 Mn at 2.62 Å", "Si": "4 Mn at 2.45 Å and 5 Al (1 at 2.47 and 4 at 2.69 Å)"}, "shortest_distances_of_other_pairs_Å": {"Al–Al": 3.47, "Si–Si": 3.78}, "lowest_mixture_of_other_formulas": [{"formula": "Mn3Al2Si4", "space_group": "Cmcm", "share_of_atoms": 0.462, "formation_energy_eV_per_atom": -0.264, "structure_is_by_analogy": true}, {"formula": "Mn3Al9Si", "space_group": "P6_3/mmc", "share_of_atoms": 0.333, "formation_energy_eV_per_atom": -0.234, "structure_is_from": "the Materials Project"}, {"formula": "MnSi", "space_group": "P2_13", "share_of_atoms": 0.205, "formation_energy_eV_per_atom": -0.332, "structure_is_from": "the Materials Project"}], "energy_above_that_mixture_meV_per_atom": -11}, "structure": {"origin_choice": 2, "cell": {"a": 3.78, "c": 5.849}, "sites": [["Mn", "2a", 0.75, 0.25, 0], ["Al", "2c", 0.25, 0.25, 0.3111], ["Si", "2c", 0.25, 0.25, 0.7334]], "relaxed_in": "r²SCAN", "before_relaxation": {"source": "a calculated one from the Alexandria database", "space_group": "P4/nmm", "origin_choice": 2, "cell": {"a": 3.817, "c": 5.775}, "sites": [["Mn", "2a", 0.75, 0.25, 0], ["Al", "2c", 0.25, 0.25, 0.3073], ["Si", "2c", 0.25, 0.25, 0.7404]]}}, "notes_on_the_results": {"notes": ["The crystal lies 40 meV per atom above another structure of this formula, one from our own calculations in space group P4/nmm too but with its atoms arranged differently. That structure has a formation energy of −0.319 eV per atom and 11.9 Å³ per atom, and is listed with 6 atoms in its primitive cell. On its own mesh of k-points, that structure's gap is 0.9 eV in r²SCAN (a full calculation, which looks between those k-points, may find it up to 1 eV narrower, or closed).", "The relaxed crystal is itself among the listed phases, one built by analogy with a form of MnAlGe.", "Its electrons could fill whole bands, but these overlap the next by at least 0.87 eV."]}, "run_times": {"relaxation_and_ground_state": ["The learned potential PET-OMat, first guess at the structure, which DFT may not use (6 atoms): 10 s on 4 vCPUs (Intel Xeon).", "r²SCAN single point, 20 runs: from 6 s (6 atoms, 100 k-points, spin-polarised) to 26 s (6 atoms, 1,296 k-points, spin-polarised) on 4 vCPUs (Intel Xeon), summing to 5.0 min.", "r²SCAN single point, 6 runs (spin-polarised): from 7 s (12 atoms, 250 k-points, light settings) to 22 s (24 atoms, 324 k-points) on 16 vCPUs (Intel Xeon), summing to 73 s.", "r²SCAN relaxation, 3 runs (spin-polarised, 7 steps): from 11 s (6 atoms, 490 k-points) to 26 s (12 atoms, 256 k-points) on 16 vCPUs (Intel Xeon), summing to 54 s.", "r²SCAN relaxation, 2 runs (6 atoms, 490 k-points): 11 s (2 steps) and 22 s (8 steps) on 4 vCPUs (Intel Xeon).", "r²SCAN single point with band energies (6 atoms, 1,296 k-points, bands at 224 k-points, spin-polarised): 12 s on 16 vCPUs (Intel Xeon).", "Together these used 60 vCPU-minutes."]}}